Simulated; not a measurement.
{"film": "amorphous sp²-bonded BN", "guest": "Cd", "charge": "0", "method": "Plane-wave PAW DFT in our DFT code, at Γ, in fixed periodic cells with one added atom of the guest. Many starts were proposed by a learned potential, and r²SCAN found every structure here, with a cutoff of 330 eV, coarse grids and a held total spin. Energies are single points at those structures, with a free spin and the program's search for lower electronic states, in r²SCAN, r²SCAN+rVV10 and PBEsol at 570 eV, and in HSE06 and DD-PBE0 at 510 eV. (The cutoffs are smooth, and the program's warnings quote their upper ends, 10% higher.) Another method may prefer another site, spin or path than r²SCAN's. DD-PBE0 is PBE0 with 1/ε∞ of exact exchange, here 0.27. A full shell with a wide gap was tested for a magnetic state only in r²SCAN. There is no spin–orbit coupling, and no thermal or zero-point term. A cell's highest filled and lowest empty Kohn–Sham levels are given where they lie at the guest, shifted for its images, which can put them outside the gap.", "cells": "The film is modelled by 5 periodic cells, with no surface, which were chosen from 12 for a low energy and a wide gap. Each was built from chosen groups, with no dangling bond, by Wooten, Winer and Weaire's bond switching on our own rough springs, at a chosen 2.1 g/cm³, so its chemistry is assumed, and a deposited film has more defects. The learned potential PET-MAD-S 1.6 then relaxed each, with or without a brief anneal, and kept whichever of 20 or more local disturbances lowered it, and r²SCAN+rVV10 relaxed it to zero stress. This record uses 3 of them.", "check_against_measurements": "This film and charge haven't been checked. In the method's main check, which it missed, singly charged ions' barriers in SiO₂ and As₂Se₃ were about a quarter too low. Six looser comparisons were from 56% too low to 31% too high, and four disputed or doubtful measurements were missed by factors of 2 to 9.", "known_errors": "Cells' barriers scatter by a median 21% of their mean. A missed chain leaves a barrier too high, and a missed site too low. Searched twice as hard from another seed, 11 barriers under 2.8 eV moved by a mean of 7% (37% at worst). Higher ones are usually too high: 11 moved by a mean of 12% (39% at worst), mostly downwards. The RPA, at r²SCAN's structures, differed from 113 full shells' barriers by a mean of 4%, and VASP's r²SCAN from 14 barriers by 1%. In cells four times as large, 9 barriers at charge +1 moved by a mean of 1.4%, and 3 other saddles weren't found again. Real films have rarer and deeper traps, and other defects, than a few small cells do.", "film_alone": {"atoms_in_a_cell": {"B": 66, "N": 66}, "density_g_per_cm3": 2.14, "r²SCAN_permittivity_at_Γ_as_a_median_of_three_cells": {"static": 5.74, "optical": 3.69}, "gap_at_Γ_eV": {"r²SCAN": 2.53, "r²SCAN+rVV10": 2.5, "PBEsol": 1.99, "HSE06": 3.39, "DD-PBE0": 4.33}, "flaws_summed_over_these_cells": {"B with 4 bonds": 2}}, "definitions": "A cell's barrier is the highest top on the lowest chain of hops found that takes the guest from its lowest site to a site at least 10 Å away, and counts from the lowest site. The search, in r²SCAN, pulled the guest from the low sites in many directions, ran elastic bands between some of them, converged the saddles that mattered, and relaxed to both sides of each. The other methods were run only at the first site and r²SCAN's one or two highest tops, so they can miss their own highest. It's that atom's own barrier, with no field and no other defect. The charge is the whole cell's, and the barrier has no correction for its images. The film's strain energy is that of its atoms as they stand, with the guest taken away, over the untouched film. Its lasting change compares the last site with the first, each emptied and relaxed. Two of the film's atoms count as bonded up to 0.33 Å over their covalent radii's sum, unless both are Si, Ge, B or P and they share two or more N, O or C neighbours. A bond is listed as broken or made only if their distance also changes by over 0.5 Å, and a metal's contacts with metals, Si or Ge aren't listed.", "this_charge's_mean_energy_over_the_stablest_at_mid-gap_eV": {"r²SCAN": 0.0, "HSE06": 0.0}, "methods_spread_percent_of_r²SCAN's": 11, "methods_agree_on_the_cells'_order": false, "by_cell": {"cell 1": {"search": "7 paths that a learned potential proposed, 204 pulls and 9 bands met 107 sites and 36 converged saddles, in 17,889 force calls, of which the last 3,798 gained little or nothing.", "r²SCAN": {"lowest_site": {"film's_bonds_changed": {"broken": {"B–N": 3}, "made": {"B–N": 5}}, "neighbours_Å": "none (the nearest is B at 3.11)", "guest's_Bader_charge_e": 0.12, "cell's_moment_μB": 0, "highest_filled_level": {"over_the_film's_valence_edge_eV": 0.69, "share_on_the_guest": 0.63}, "film's_strain_energy_eV": -1.49, "atoms_within_3.6_Å_of_the_guest_xyz": "B -2.62 0.85 1.44; B 2.45 -0.98 -1.66; N -1.61 1.31 2.37; N 2.58 -1.76 -0.45; B 2.37 1.44 -1.75; N 1.46 -1.16 -2.73; B -0.87 0.36 3.18; N -3.06 -0.54 1.33; N -1.26 -0.99 2.99; N 1.40 1.41 -2.81"}, "highest_top": {"distance_from_the_lowest_site_Å": 8.5, "film's_bonds_changed_since_then": {"broken": {"B–N": 1}, "made": {"B–B": 1, "B–N": 2}}, "neighbours_Å": "N 2.23, N 2.49, B 2.50, N 2.58, B 2.59, N 2.59, N 2.60, B 2.67", "guest's_Bader_charge_e": 0.92, "cell's_moment_μB": 0.0, "guest's_Hirshfeld_moment_μB": 0.19, "film's_strain_energy_eV": 2.51}, "hops": [{"top_eV": 1.84, "neighbours_at_the_top_Å": "none (the nearest is B at 3.05)", "next_site_eV": 0.23, "neighbours_there_Å": "none (the nearest is B at 3.07)", "guest_moves_Å": 0.4, "film's_largest_move_Å": 1.8}, {"top_eV": 1.98, "neighbours_at_the_top_Å": "N 2.14, N 2.18, N 2.47, N 2.64, N 2.70", "next_site_eV": 1.38, "neighbours_there_Å": "N 2.22, N 2.22, N 2.27, N 2.65, B 2.66", "guest_moves_Å": 7.2, "film's_largest_move_Å": 0.8, "lesser_sites_passed": 3}, {"neighbours_at_the_top_Å": "N 2.23, N 2.49, B 2.50, N 2.58, B 2.59, N 2.59, N 2.60, B 2.67", "next_site_eV": 0.38, "neighbours_there_Å": "none (the nearest is B at 2.95)", "guest_moves_Å": 6.9, "film's_largest_move_Å": 1.0, "lesser_sites_passed": 1}], "film's_bonds_changed_at_the_end": {"broken": {"B–N": 1}, "made": {"B–N": 3}}}}, "cell 2": {"search": "10 paths that a learned potential proposed, 149 pulls (2 of them drawing together atoms of the film that had lost a bond) and 14 bands met 45 sites and 35 converged saddles, in 10,549 force calls, of which the last 4,220 gained little or nothing.", "r²SCAN": {"lowest_site": {"film's_bonds_changed": {"broken": {"B–N": 2}, "made": {"B–N": 2}}, "neighbours_Å": "B 2.18, N 2.29, N 2.55, B 2.66, B 2.80", "guest's_Bader_charge_e": 0.55, "cell's_moment_μB": 0, "film's_strain_energy_eV": -0.69, "atoms_within_3.6_Å_of_the_guest_xyz": "B 0.27 -2.12 -0.45; N -0.26 2.28 0.12; N 2.05 1.24 0.86; B 1.30 2.22 0.00; B -0.42 0.16 2.62; B -1.22 -1.18 -2.22; N -0.54 -2.34 -1.57; B -1.14 2.35 1.28; N -0.71 1.57 2.39; N 0.99 -0.09 2.83; B 1.68 1.11 2.32; N -0.40 -0.33 -3.09; N -1.33 -0.95 2.68; N 1.46 -2.91 -0.01; B -1.17 2.92 -0.85; B 3.25 0.40 0.36; N -2.34 2.10 -1.24; N 3.17 -1.09 0.41; B -0.46 -2.16 2.70; B -0.39 1.19 -3.31; N 1.78 2.87 -1.12; N -0.20 -3.14 1.67; B 0.90 -1.14 -3.26; N -2.65 -1.24 -2.06; B 2.73 -2.28 -0.47"}, "highest_top": {"distance_from_the_lowest_site_Å": 8.9, "film's_bonds_changed_since_then": {"broken": {"B–N": 1}, "made": {"B–N": 3}}, "neighbours_Å": "N 2.30, N 2.34, N 2.38, N 2.42, N 2.47, B 2.58", "guest's_Bader_charge_e": 1.22, "cell's_moment_μB": 0, "film's_strain_energy_eV": 2.31, "atoms_within_3.6_Å_of_the_guest_xyz": "N -0.17 2.14 -0.81; N 1.97 -1.18 -0.46; N -1.73 1.31 0.98; N 0.82 1.00 2.04; B -0.69 2.32 0.46; N -0.93 -0.20 -2.28; B 0.16 0.72 -2.47; B 1.08 -2.32 -0.59; N -0.04 -2.34 -1.46; B -1.11 -1.59 -2.03; B 0.27 -0.05 2.91; B 2.73 -0.91 0.75; B 2.28 -0.63 -1.83; N 1.57 0.35 -2.63; B -1.98 0.80 2.33; N 3.05 0.53 0.95; B 2.29 0.95 2.09; N -1.16 0.07 3.21; B 0.53 2.50 2.38; B -1.38 0.91 -3.20"}, "hops": [{"top_eV": 0.9, "neighbours_at_the_top_Å": "B 2.40, N 2.54, B 2.67, B 2.85, B 2.86", "next_site_eV": 0.24, "neighbours_there_Å": "B 2.67", "guest_moves_Å": 4.4, "film's_largest_move_Å": 0.6}, {"top_eV": 1.04, "neighbours_at_the_top_Å": "B 2.26, N 2.39, B 2.55, N 2.65", "next_site_eV": 0.81, "neighbours_there_Å": "B 2.17, N 2.20", "guest_moves_Å": 3.1, "film's_largest_move_Å": 0.2}, {"top_eV": 1.31, "neighbours_at_the_top_Å": "N 2.27, N 2.41, B 2.52, N 2.60, N 2.71", "next_site_eV": 1.18, "neighbours_there_Å": "N 2.25, N 2.30, N 2.41, N 2.49, B 2.85", "guest_moves_Å": 1.0, "film's_largest_move_Å": 0.3}, {"top_eV": 2.42, "neighbours_at_the_top_Å": "N 2.30, N 2.34, N 2.38, N 2.42, N 2.47, B 2.58", "next_site_eV": 1.76, "neighbours_there_Å": "N 2.29, N 2.45, N 2.57", "guest_moves_Å": 6.2, "film's_largest_move_Å": 0.6, "lesser_sites_passed": 2}], "film's_bonds_changed_at_the_end": {"made": {"B–N": 1, "B–B": 1}}, "lasting_change_in_the_film_eV": 0.0}}, "cell 3": {"search": "14 paths that a learned potential proposed, 342 pulls (17 of them drawing together atoms of the film that had lost a bond) and 9 bands met 76 sites and 41 converged saddles, in 16,120 force calls, of which the last 7,291 gained little or nothing.", "r²SCAN": {"lowest_site": {"film's_bonds_changed": {"broken": {"B–N": 2}, "made": {"B–N": 3}}, "neighbours_Å": "none (the nearest is B at 2.94)", "guest's_Bader_charge_e": 0.14, "cell's_moment_μB": 0, "highest_filled_level": {"over_the_film's_valence_edge_eV": 0.2, "share_on_the_guest": 0.53}, "film's_strain_energy_eV": -0.71, "atoms_within_3.6_Å_of_the_guest_xyz": "B 1.03 2.15 -1.72; B 0.55 -3.02 -0.59; N -0.29 2.41 -2.22; N -0.45 -2.85 -1.68; N 0.01 -3.27 0.75; B 1.10 1.71 2.72; N 0.76 2.80 1.83; N 1.60 3.01 -0.64; B -0.99 0.32 3.36; N 1.90 1.39 -2.68; N -0.98 -1.14 3.24"}, "highest_top": {"distance_from_the_lowest_site_Å": 9.2, "film's_bonds_changed_since_then": {"broken": {"B–N": 4}, "made": {"B–N": 3, "B–B": 1}}, "neighbours_Å": "N 2.31, N 2.44, N 2.72", "guest's_Bader_charge_e": 1.17, "cell's_moment_μB": 0, "lowest_empty_level": {"over_the_film's_valence_edge_eV": 0.69, "share_on_the_guest": 0.48}, "film's_strain_energy_eV": 4.54, "atoms_within_3.6_Å_of_the_guest_xyz": "N 0.37 -2.19 0.64; N -2.07 1.13 0.62; B -1.33 2.27 0.06; N -0.54 -2.04 -1.72; B -0.63 -2.62 -0.39; B 1.87 -2.31 0.46; N 1.21 1.65 -2.22; N -0.30 2.90 0.90; B -3.11 0.52 -0.23; B 2.44 0.93 -1.93; N 2.59 -1.42 1.39; N 2.51 -0.54 -2.03; B 0.04 -2.60 2.08; N -1.52 2.68 -1.26; B -2.29 1.27 2.11; B 0.42 0.98 -3.24; B -1.81 -1.67 -2.40; N -1.78 0.25 2.94; B 1.54 -1.19 -2.94; N -3.08 0.82 -1.62"}, "hops": [{"top_eV": 0.68, "neighbours_at_the_top_Å": "none (the nearest is B at 2.97)", "next_site_eV": 0.42, "neighbours_there_Å": "none (the nearest is B at 3.03)", "guest_moves_Å": 0.3, "film's_largest_move_Å": 0.9}, {"top_eV": 1.35, "neighbours_at_the_top_Å": "none (the nearest is B at 3.07)", "next_site_eV": 0.8, "neighbours_there_Å": "none (the nearest is B at 3.09)", "guest_moves_Å": 0.3, "film's_largest_move_Å": 1.2}, {"top_eV": 2.54, "neighbours_at_the_top_Å": "none (the nearest is N at 3.02)", "next_site_eV": 1.8, "neighbours_there_Å": "none (the nearest is N at 3.05)", "guest_moves_Å": 3.2, "film's_largest_move_Å": 1.3, "lesser_sites_passed": 1}, {"top_eV": 2.91, "neighbours_at_the_top_Å": "N 2.50, N 2.58, N 2.58, B 2.65, B 2.83", "next_site_eV": 2.27, "neighbours_there_Å": "N 2.26, N 2.46, N 2.50, B 2.50, B 2.51, B 2.56, N 2.58, N 2.61", "guest_moves_Å": 2.6, "film's_largest_move_Å": 0.4}, {"neighbours_at_the_top_Å": "N 2.31, N 2.44, N 2.72", "next_site_eV": 2.57, "neighbours_there_Å": "N 2.37, N 2.42, N 2.52, N 2.71", "guest_moves_Å": 7.0, "film's_largest_move_Å": 0.4, "lesser_sites_passed": 1}], "film's_bonds_changed_at_the_end": {"broken": {"B–N": 4}, "made": {"B–N": 3, "B–B": 1}}, "lasting_change_in_the_film_eV": 1.42}}}, "doubts": ["Some of these results are doubtful; see the notes after them."], "notes_on_the_results": {"doubts": ["At the highest top in cell 1, the state in r²SCAN+rVV10 has opposite spins on different atoms, but the structure was found without spin.", "At the highest top in cell 1, the program questions the state or energy in HSE06 and DD-PBE0 (gap_may_close).", "In cell 1 the guest leaves the film damaged, so a lower way probably exists, which may be a collective one.", "In cell 3 the guest leaves the film damaged, so a lower way probably exists, which may be a collective one."]}, "run_times": ["further relaxations at one charge, in r²SCAN at the searches' cutoff, in our DFT code, 3 runs (133 atoms): 56 to 80 s each on one H100.", "a stretch of the search for hops, in r²SCAN at the searches' cutoff, in our DFT code, 6 runs (133 atoms): 332 to 865 s each on one H100.", "searches for saddles and their ends with a learned potential, and not DFT, 6 runs (133 atoms): 270 to 488 s each on one shared H100.", "saddles from proposed paths, in r²SCAN at the searches' cutoff, in our DFT code, 3 runs (133 atoms): 202 to 313 s each on one H100.", "single points in r²SCAN, with the search for lower states, in our DFT code, 11 runs (132 to 133 atoms): 97 to 844 s each on 8 vCPUs (AMD EPYC 9755).", "single points in r²SCAN, then r²SCAN+rVV10, then PBEsol, with the search for lower states, in our DFT code, 6 runs (133 atoms): 73 to 335 s each on 8 vCPUs (AMD EPYC 9755).", "single points in HSE06, then DD-PBE0, with the search for lower states, in our DFT code, 6 runs (133 atoms): 13 to 49 s each on one H100.", "relaxations of the film with the guest taken out, in r²SCAN at the searches' cutoff, in our DFT code, 3 runs (132 atoms): 302 to 845 s each on 4 vCPUs (AMD EPYC 9755).", "bands that could complete a lower chain, in r²SCAN at the searches' cutoff, in our DFT code, 2 runs (133 atoms): 27 to 76 s each on one H100."]}